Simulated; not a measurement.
{"formula": "YVO4", "space_group": "I4_1/amd", "property": "an insulator's quasiparticle gap, as photoemission measures it", "method": {"name": "G₀W₀, starting from the crystal as relaxed in r²SCAN", "program": "dft", "settings": {"start": "HSE06"}, "as_run": ["G₀W₀ from HSE06, by the DFT code, on the structure that r²SCAN relaxed in the DFT code, with the screening's full dependence on frequency and without spin–orbit coupling or phonons."], "by_quantity": ["band gap, least direct gap: G₀W₀ from HSE06"], "in_general": "One step of many-body perturbation theory corrects a starting functional's band edges for screened exchange and correlation. Excitons, phonons and spin–orbit coupling, which usually lower absorption edges, are left out. Started from r²SCAN it averaged 0.1 eV above 24 simple solids' measured gaps, and started from HSE06 0.3, scattering by 0.2. Those tests extrapolated the basis, where this calculation takes the DFT code's correction for it, and their errors needn't hold where compact d or f levels form a band edge. The DFT code calculates the quasiparticle levels. Our own scripts extrapolate them in k-points, apply the DFT code's correction for the incomplete basis, interpolate the corrections onto the crystal's denser bands, and for heavy atoms may estimate spin–orbit coupling from its effect in r²SCAN."}, "notes": ["G₀W₀ from HSE06, by the DFT code, on the structure that r²SCAN relaxed in the DFT code, with the screening's full dependence on frequency and without spin–orbit coupling or phonons."], "caution": "Some of these results are doubtful; see the notes after them.", "structure": {"origin_choice": 2, "cell": {"a": 7.129, "c": 6.284}, "sites": [["Y", "4a", 0, 0.75, 0.125], ["V", "4b", 0, 0.25, 0.375], ["O", "16h", 0, 0.066, 0.2014]], "relaxed_in": "r²SCAN", "starting_structure": "a measured one from the Crystallography Open Database"}, "values": {"band_gap_by_G₀W₀_from_HSE06_in_eV": 5.3, "least_direct_gap_by_G₀W₀_from_HSE06_in_eV": 5.3, "excess_of_the_least_direct_gap_over_the_band_gap_by_G₀W₀_from_HSE06_in_eV": 0}, "notes_on_the_results": {"notes": ["Band gap by G₀W₀: 5.30 eV, direct, at Γ. Other k-points, in another valley or along a flat band, lie so near an edge in energy that whether the gap is direct is too close to tell. Taken at face value, the valence band is 0.01 eV lower at a point near k = (0, 0, 0.25) than at Γ. Here k is in the reciprocal axes of the conventional cell.", "In HSE06, G₀W₀'s two edge states lie 4.49 eV apart. With bare exact exchange in place of HSE06's exchange and correlation they would lie 15.0 eV apart, so screening takes back 9.7 eV. The quasiparticles' weights Z are 0.78 at the top and 0.79 at the bottom.", "Convergence: 64 k-points, with the screening and the empty bands cut off at 100 eV, give an unconverged 5.49 eV between the final edge states. Extrapolating the mesh, from 32 and 64 points, changes that by −0.01 eV. The DFT code's own correction for the incomplete basis, taken from two further runs on that finer mesh, one without it and one with it and with the program's own choice of bands and screening cutoff, changes those states' separation by −0.18 eV. The numerical error is about ±0.25 eV, mostly from the basis. That error's share from the basis isn't measured for this crystal, but is taken as 40% of the correction, and at least 0.25 eV.", "The compact d levels of V converge very slowly with the basis in GW, so where they form a band edge, the gap rests on the DFT code's correction for that basis, and may be off by a few tenths of an eV. But its accuracy isn't established for V, where the error may be larger. Spin–orbit coupling changes r²SCAN's gap by under 0.02 eV."], "on_the_method": {"caveats": ["The compact d levels of V converge very slowly with the basis in GW, so where they form a band edge, the gap rests on the DFT code's correction for that basis, and may be off by a few tenths of an eV. But its accuracy isn't established for V, where the error may be larger.", "The numerical error is about ±0.25 eV, mostly from the basis. That error's share from the basis isn't measured for this crystal, but is taken as 40% of the correction, and at least 0.25 eV."], "uncertainty_of_the_calculation": {"band gap": "0.25 eV"}}}, "run_times": {"this_calculation": ["G₀W₀@HSE06 quasiparticle energies with their ground state (12 atoms, 32 k-points, 411 bands, 100 eV screening cutoff): 4.9 min on 4 vCPUs (AMD EPYC).", "G₀W₀@HSE06 quasiparticle energies with their ground state (12 atoms, 4×4×4 k-mesh, 411 bands, 100 eV screening cutoff): 4.5 min on 16 vCPUs (AMD EPYC).", "G₀W₀@HSE06 quasiparticle energies without the basis correction, with their ground state (12 atoms, 4×4×4 k-mesh, 411 bands, 100 eV screening cutoff): 1.9 min on 4 vCPUs (Intel Xeon).", "G₀W₀@HSE06 quasiparticle energies with the basis correction, with their ground state (12 atoms, 4×4×4 k-mesh, 300 bands, 100 eV screening cutoff): 95 s on 4 vCPUs (Intel Xeon).", "r²SCAN single point with band energies, 2 runs (12 atoms, 4×4×4 k-mesh): 3 s (bands at 1 k-point) and 4 s (bands at 10 k-points) on 4 vCPUs (AMD EPYC).", "r²SCAN+SOC single point with band energies (12 atoms, 4×4×4 k-mesh, with a search for the band edges over many further k-points): 26 s on 16 vCPUs (AMD EPYC).", "Together these used 1.9 vCPU-hours."]}}